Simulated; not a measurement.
{"material": "amorphous Ge₁₂Te₈₈", "nominal_atomic_percent": {"Ge": 12.0, "Te": 88.0}, "how_its_cells_were_made": "A learned potential (a NEP) cooled 6 melts of about 100 atoms (starting temperature 1200 K) at 0.7 K/ps, under 0.3 GPa, and another, PET-MAD, annealed them. VASP, in r²SCAN+rVV10 without spin, then relaxed each glass's atoms and volume at 0 K. The melts were cooled under a load, which was chosen to bring six trial glasses near their measured densities. So fast a quench leaves more disorder than a real glass has, and the composition may really crystallise or unmix.", "cell": "Number 5 of 6. One cell's values scatter about the glass's.", "atoms_in_the_cell": {"Ge": 12, "Te": 88}, "structure": {"method": "A learned potential's quench, last relaxed in r²SCAN+rVV10 by our DFT code.", "cubic_cell_side_angstrom": 15.349, "positions_angstrom": {"Ge": [[2.39, 6.45, 10.17], [3.02, 1.65, 7.74], [15.21, 1.42, 0.08], [14.36, 8.34, 11.43], [1.98, 13.81, 14.51], [5.28, 14.14, 9.56], [6.85, 1.9, 8.33], [12.04, 2.44, 9.6], [12.65, 5.3, 4.77], [14.0, 8.68, 5.82], [2.75, 6.84, 14.1], [2.45, 9.47, 3.88]], "Te": [[1.71, 11.37, 13.67], [11.33, 0.49, 3.68], [7.64, 0.19, 6.47], [14.08, 11.69, 8.24], [11.9, 0.53, 12.89], [10.29, 11.48, 6.98], [10.24, 9.5, 13.14], [4.05, 12.72, 11.37], [2.54, 0.23, 12.71], [1.41, 7.69, 6.81], [10.94, 6.56, 6.34], [3.58, 11.85, 4.64], [6.7, 11.65, 13.55], [13.0, 7.35, 9.31], [5.56, 15.32, 14.51], [7.82, 9.83, 11.55], [5.98, 3.03, 3.4], [1.83, 13.55, 3.29], [11.43, 0.21, 0.86], [4.71, 10.13, 10.22], [12.15, 3.89, 0.81], [8.23, 5.92, 0.69], [8.16, 13.97, 13.01], [8.61, 3.72, 8.92], [11.86, 7.97, 0.04], [14.31, 7.03, 3.58], [10.28, 5.2, 14.34], [6.51, 3.58, 15.17], [8.3, 2.25, 4.73], [11.04, 13.54, 9.14], [1.4, 5.87, 4.34], [1.32, 5.04, 8.23], [8.55, 10.23, 0.18], [3.59, 14.48, 7.59], [9.32, 13.05, 4.57], [3.96, 13.78, 0.92], [11.1, 9.74, 9.26], [1.82, 4.32, 1.84], [11.44, 8.93, 4.96], [14.73, 0.35, 7.62], [0.61, 8.08, 15.04], [5.02, 8.63, 2.16], [1.15, 11.62, 6.79], [2.47, 10.01, 1.21], [10.54, 12.97, 11.85], [4.88, 3.46, 7.72], [13.79, 2.57, 13.54], [13.43, 0.28, 10.15], [13.47, 10.12, 1.11], [10.96, 5.96, 10.58], [2.34, 2.11, 14.88], [6.1, 0.96, 10.65], [5.42, 5.3, 4.91], [14.04, 15.33, 3.86], [1.88, 2.06, 5.4], [10.76, 4.72, 3.1], [8.98, 8.01, 9.34], [6.46, 11.12, 2.28], [10.26, 12.98, 0.52], [1.38, 8.86, 10.47], [9.76, 8.15, 1.93], [13.03, 13.72, 6.61], [9.91, 2.29, 11.12], [7.4, 12.87, 8.74], [13.42, 10.71, 12.1], [4.52, 8.59, 13.28], [7.17, 0.18, 1.47], [1.37, 2.41, 9.62], [6.59, 6.82, 12.31], [8.85, 1.91, 0.16], [2.25, 4.97, 12.3], [14.96, 14.19, 0.13], [4.96, 7.09, 9.32], [7.07, 7.27, 3.83], [15.19, 10.72, 4.48], [13.83, 3.37, 6.04], [11.18, 3.09, 7.18], [0.34, 12.15, 11.32], [3.93, 5.84, 0.88], [5.72, 10.91, 7.68], [13.47, 4.4, 10.59], [14.63, 2.38, 2.49], [3.32, 0.56, 3.59], [7.77, 10.73, 4.73], [4.18, 8.02, 6.72], [6.04, 4.12, 12.49], [11.61, 11.66, 2.55], [14.12, 6.59, 13.33]]}}, "density": {"method": "The volume that VASP's r²SCAN+rVV10 gave after the learned potential's quench.", "known_error": "It was about 4% under the measured density in 32 chalcogenide glasses and films.", "g_per_cm3": 5.56}, "thermal_conductivity": {"method": "Calculated by the harmonic theory of Allen and Feldman, in r²SCAN+rVV10 without spin, by our plane-wave PAW DFT code. That relaxed the cell's atoms again at its volume, to 0.003 eV/Å, and found its force constants by perturbation theory, at 300 eV and Γ. They were interpolated to 4×4×4 wavevectors. The long-ranged forces of the Born charges are left out in this cell, where the filled and empty levels at that k-point, which may be a defect's, lie within 0.5 eV, and the levels there are smeared by 0.05 eV. A mode's diffusivity sums its couplings to the others by the heat flux, and we gave that sum's delta function a Gaussian's standard deviation of 0.26 meV, which is four spacings of the lower half of the modes. The modes have Bose–Einstein statistics, and the structure is frozen at every temperature. Anharmonicity, the long free paths of sound waves, any electrons' heat and a film's interfaces are left out.", "known_error": "It usually reads low, and it failed its check on changes. For about 35 chalcogenide glasses and films at room temperature, it gave a median of about 0.75 of the measured value, and 0.6 to 1.15 for eight in ten. Most bulk selenides read about 0.7, as did Ge₂Sb₂Te₅, the best-measured film, while one laboratory's films and two Te-rich glasses mostly read high. It followed the changes among bulk Ge–Ga–Se glasses, but among like tellurides it did worse than assuming none. Other temperatures are unchecked, and many such glasses soften or crystallise below 600 K.", "at_300_k_w_per_m_k": 0.134, "along_x_y_and_z_at_300_k_w_per_m_k": [0.126, 0.139, 0.136], "by_temperature_w_per_m_k": {"100 K": 0.127, "150 K": 0.131, "200 K": 0.132, "250 K": 0.133, "300 K": 0.134, "400 K": 0.134, "500 K": 0.134, "600 K": 0.134}}, "run_times": ["r²SCAN+rVV10 relaxation, perturbation theory and Allen–Feldman sums in our DFT code (100 atoms): 3,207 s on 16 vCPUs (AMD EPYC)."]}